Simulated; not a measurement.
{"formula": "MgTa2O6", "space_group": "P321", "property": "band gap", "method": {"name": "HSE06, without phonons or spin–orbit coupling, but for the values that name the coupling", "program": "dft"}, "notes": ["HSE06's band edges were sought on its k-mesh, at points where the ground state's bands lie at or near their edges, and where its own levels pointed to a narrower gap. So a place that symmetry doesn't fix is usually taken from those bands, and is only rough.", "The change that spin–orbit coupling makes to the gap is from HSE06 made self-consistent with it.", "Coordinates of k are in the reciprocal axes of the conventional cell."], "values": {"band_gap_eV": 5.13, "gap_type": "indirect", "valence_top_at": "near k = (0.02, 0, 0.43)", "conduction_bottom_at": "K", "least_direct_gap_eV": 5.17, "least_direct_gap_at": "M", "band_gap_with_spin_orbit_eV": 5.12, "least_direct_gap_with_spin_orbit_eV": 5.16}, "measured": ["Measured on MgTa2O6 (P42/mnm): band gap 4.28 eV (absorption edge in optical transmission).", "Measured on MgTa2O6 (P42/mnm): optical gap 4.28 eV (at an unstated temperature, from the absorption edge in transmission, on a single crystal)."], "structure": {"cell": {"a": 8.681, "c": 4.549}, "sites": [["Mg", "1a", 0, 0, 0], ["Mg", "2d", "1/3", "2/3", 0.4937], ["Ta", "3e", 0.636, 0, 0], ["Ta", "3f", 0.301, 0, 0.5], ["O", "6g", 0.1017, 0.5414, 0.7379], ["O", "6g", 0.1095, 0.8793, 0.7647], ["O", "6g", 0.2109, 0.779, 0.2584]], "relaxed_in": "r²SCAN", "starting_structure": "a calculated one from the Alexandria database"}, "ground_state": {"method": "r²SCAN", "program": "dft", "energy_above_hull_meV_per_atom": 20, "band_gap_eV": 4.05, "band_gap_with_spin_orbit_eV": 4.03, "magnetic_order": "none"}, "notes_on_the_results": {"notes": ["The remaining notes are on the crystal's structure and ground state.", "The crystal lies 20 meV per atom above another structure of this formula, one built by analogy with a form of CdTa₂O₆, in space group Pbcn.", "Another structure of this formula, a measured one (COD 2002433) in space group P4_2/mnm, lies 14 meV per atom below the crystal."], "on_the_method": {"known_error": "In our tests on 35 oxides of early transition metals to which it gave over 4 eV, HSE06's gap was always wider than the measured one, mostly an edge of absorption, by 1.0 eV on average."}}, "run_times": {"this_property": ["HSE06 single point with band energies, 2 runs (27 atoms): 37 s (16 k-points, bands at 2 k-points) and 42 s (36 k-points, bands at 5 k-points) on 16 vCPUs (AMD EPYC).", "HSE06+SOC single point with band energies (27 atoms, 16 k-points, bands at 2 k-points): 2.7 min on 32 vCPUs (AMD EPYC).", "Together these used 1.8 vCPU-hours."]}}